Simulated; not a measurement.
{"formula": "C15H14O2S", "space_group": "P-1", "property": "effective masses", "method": {"name": "r²SCAN+rVV10 without spin–orbit coupling or phonons, as the bare bands' conductivity masses, averaged over each edge's carriers at 300 K", "program": "The DFT code and BoltzTraP2 26.3.1"}, "notes": ["A carrier's mass is the harmonic mean over directions.", "The distance to the next band is the least at one k-point, among the states within 0.1 eV of the edge.", "Values are capped at 50 mₑ. A heavier mass is only rough, and the interpolation's noise can make it far too light.", "Coordinates of k are in the reciprocal axes of the conventional cell.", "The remaining notes are on the crystal's structure and ground state.", "In a crystal of molecules, the gap in r²SCAN+rVV10 was typically 35 to 45% narrower than by G₀W₀ in our tests."], "caution": "Some of these results are doubtful; see the notes after them.", "structure": {"cell": {"a": 7.264, "b": 7.734, "c": 12.103, "alpha": 97.98, "beta": 92.53, "gamma": 116.44}, "sites": [["C", "2i", 0.155, 0.048, 0.3537], ["C", "2i", 0.1562, 0.2115, 0.3167], ["C", "2i", 0.1765, 0.9093, 0.2778], ["C", "2i", 0.1818, 0.2365, 0.2063], ["C", "2i", 0.2034, 0.929, 0.165], ["C", "2i", 0.2091, 0.0989, 0.1301], ["C", "2i", 0.2211, 0.7745, 0.0929], ["C", "2i", 0.2579, 0.7581, 0.9843], ["C", "2i", 0.2704, 0.5829, 0.931], ["C", "2i", 0.267, 0.6835, 0.7381], ["C", "2i", 0.2756, 0.7308, 0.5323], ["C", "2i", 0.2843, 0.5575, 0.8098], ["C", "2i", 0.2839, 0.632, 0.6282], ["C", "2i", 0.3166, 0.4078, 0.7512], ["C", "2i", 0.3497, 0.2498, 0.7915], ["H", "2i", 0.135, 0.0294, 0.4402], ["H", "2i", 0.1365, 0.3208, 0.3745], ["H", "2i", 0.1705, 0.7783, 0.304], ["H", "2i", 0.1484, 0.6344, 0.4666], ["H", "2i", 0.183, 0.3632, 0.1769], ["H", "2i", 0.2, 0.6502, 0.1328], ["H", "2i", 0.2064, 0.1389, 0.8147], ["H", "2i", 0.2443, 0.2465, 0.0095], ["H", "2i", 0.2415, 0.8091, 0.7665], ["H", "2i", 0.252, 0.8583, 0.5626], ["H", "2i", 0.2799, 0.8728, 0.9372], ["H", "2i", 0.4046, 0.177, 0.7268], ["H", "2i", 0.4194, 0.7813, 0.4934], ["H", "2i", 0.4632, 0.3107, 0.8662], ["O", "2i", 0.2406, 0.1224, 0.0243], ["O", "2i", 0.269, 0.4594, 0.9873], ["S", "2i", 0.323, 0.4251, 0.6119]], "relaxed_in": "r²SCAN+rVV10", "starting_structure": "a measured one from the Crystallography Open Database"}, "values": {"electron_mass_mₑ": 6.6, "electron_masses_by_direction_mₑ": {"at 3° from [110]": 2.8, "at 7° from [011]": 13, "at 18° from [1−11]": "over 50"}, "electron_density_of_states_mass_mₑ": 7.7, "effective_density_of_conduction_states_at_300_K_per_cm3": 5.4e+20, "conduction_bottom_at": "zone-boundary point k = (0, 0, 0.5)", "distance_to_the_next_conduction_band_eV": 0.2, "hole_mass_mₑ": 7.5, "hole_masses_by_direction_mₑ": {"at 4° from a": 3.1, "at 4° from the normal to the ac plane": 22, "at 3° from c": 41}, "hole_density_of_states_mass_mₑ": 8.9, "effective_density_of_valence_states_at_300_K_per_cm3": 6.6e+20, "valence_top_at": "near k = (0.4, −0.2, 0.33)", "distance_to_the_next_valence_band_eV": 0.18}, "ground_state": {"method": "r²SCAN+rVV10", "program": "dft", "energy_above_hull_meV_per_atom": 173, "magnetic_order": "none"}, "notes_on_the_results": {"notes": ["Electrons, whose edge lies at the zone-boundary point k = (0, 0, 0.5): 2.76 mₑ at 3° from [110], 12.7 at 7° from [011] and 92 at 18° from [1−11], with a harmonic mean of 6.65. Their density-of-states mass, with all bands and valleys, is 7.73 mₑ. At the edge's own wavevector, the next band lies 0.45 eV higher. Among the states within 0.1 eV of the edge, that vertical distance falls to about 0.20 eV.", "HSE06 puts the valence top at zone-boundary point k = (0.5, −0.5, 0.5), so the holes' masses may differ from these.", "The remaining notes are on the crystal's structure and ground state.", "Its volume ends 8% smaller than in the measured structure from which it began. The calculation leaves out thermal and zero-point expansion."], "on_the_method": {"known_error": "We have no test on crystals of molecules or on bands as narrow as its electrons' and holes', whose masses depend strongly on the functional, and whose real carriers often hop as small polarons."}}, "run_times": {"this_property": ["r²SCAN+rVV10 single point with band energies, 6 runs (64 atoms, 18 k-points): from 10 s (bands at 2 k-points) to 73 s (bands at 301 k-points) on 16 vCPUs (Intel Xeon), summing to 4.1 min.", "BoltzTraP2, band interpolation and Boltzmann transport (64 atoms, 6 bands, 373 irreducible k-points): 4 s on 4 vCPUs (Intel Xeon).", "Together these used 66 vCPU-minutes."]}}